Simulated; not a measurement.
{"formula": "Sr3Pd4Sn4", "space_group": "Immm", "property": "Bader charges", "method": {"name": "r²SCAN, with Bader's analysis of the density", "program": "our DFT code", "known_error": "In our tests on over 100 crystals, our DFT code's and VASP's mean charges of an element differed by 0.01 e in the median, and by about 0.3 e at most, in perchlorates, where our DFT code's match a calculation with all the electrons."}, "notes": ["Sites are numbered by element in the order of the structure's list, and are given only where an element's atoms differ by 0.05 e or more.", "A Bader charge is not an oxidation state: in a salt it's usually smaller, and in an alloy it also counts how the atoms share the space.", "Our own script averages the atoms' charges, and gives any maximum of the density on a bond between two like atoms of a non-metal or metalloid to those atoms.", "Electrons between the atoms, as in an electride, count as an atom's unless the density has a maximum there.", "The values leave out spin–orbit coupling."], "structure": {"cell": {"a": 4.665, "b": 4.623, "c": 26.427}, "sites": [["Sr", "2a", 0, 0, 0], ["Sr", "4j", 0.5, 0, 0.351], ["Pd", "4i", 0, 0, 0.2486], ["Pd", "4j", 0.5, 0, 0.1012], ["Sn", "4i", 0, 0, 0.447], ["Sn", "4j", 0.5, 0, 0.2009]], "relaxed_in": "r²SCAN", "starting_structure": "a calculated one from the Open Quantum Materials Database"}, "values": {"mean_charges_e": {"Sr": 1.43, "Pd": -0.89, "Sn": -0.18}, "charges_of_unlike_sites_e": {"Pd1": -0.77, "Pd2": -1.01, "Sn1": -0.55, "Sn2": 0.18}, "mean_basin_volumes_Å3": {"Sr": 20.4, "Pd": 26.9, "Sn": 29.1}}, "ground_state": {"method": "r²SCAN", "program": "our DFT code", "energy_above_hull_meV_per_atom": 27, "magnetic_order": "none"}, "run_times": {"this_property": ["Our DFT code, r²SCAN single point with Bader charges (11 atoms, 324 k-points): 65 s on 4 vCPUs (AMD EPYC)."]}}